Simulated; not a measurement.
{"formula": "Sr2CaMoO6", "space_group": "P2_1/c", "property": "electronic permittivity and Born charges", "method": {"name": "HSE06 perturbation theory, with the ions held, on the structure from r²SCAN", "program": "dft", "known_error": "In our tests of HSE06 on 19 crystals without moments, the electronic permittivity was typically 2% from the measured one, and at worst 35% too low."}, "notes": ["Those differ slightly, which adds to the error of any difference between the runs, and can by itself fail a check.", "The indices and the reflectance, at normal incidence, hold well below the gap and above the vibrations, and the polarisability is by Clausius and Mossotti's relation. A single permittivity is a mean over directions, and the single index and the reflectance follow from the mean electronic permittivity. The principal indices are listed lowest first, and the birefringence is their spread.", "Tensors have x along a and y in the plane of a and b, and a Born tensor is that of the atom at its site's listed position, with a row for each direction of the field. An element's sites are numbered in the structure's order.", "The structure's stability wasn't tested in HSE06.", "The remaining notes are on the crystal's structure and ground state.", "The gap in r²SCAN is typically 20 to 30% too narrow, by our tests."], "caution": "Some of these results are doubtful; see the notes after them.", "structure": {"cell": {"a": 5.749, "b": 5.871, "c": 9.979, "beta": 124.98}, "sites": [["Sr", "4e", 0.2583, 0.044, 0.7486], ["Ca", "2a", 0, 0, 0], ["Mo", "2d", 0.5, 0, 0.5], ["O", "4e", 0.191, 0.0268, 0.2733], ["O", "4e", 0.2714, 0.687, 0.04], ["O", "4e", 0.3644, 0.2322, 0.0475]], "relaxed_in": "r²SCAN", "starting_structure": "a measured one from the Crystallography Open Database"}, "values": {"electronic_permittivity": 4.04, "refractive_index": 2.01, "principal_refractive_indices": [1.999, 2.012, 2.018], "birefringence": 0.019, "reflectance_below_the_gap": 0.113, "electronic_polarisability_Å3_per_formula_unit": 16.6, "electronic_permittivity_tensor": [[4.04, 0, -0.04], [0, 4.05, 0], [-0.04, 0, 4.02]], "born_charges_e": [{"site": "Sr", "mean": 2.51, "tensor": [[2.55, -0.13, -0.14], [-0.17, 2.5, 0.1], [0.07, 0.22, 2.47]]}, {"site": "Ca", "mean": 3.05, "tensor": [[3.01, -0.27, 0.37], [0.22, 3.09, 0.04], [-0.33, 0.12, 3.06]]}, {"site": "Mo", "mean": 7.28, "tensor": [[7.31, -0.18, -0.12], [-0.15, 7.25, -0.15], [-0.09, -0.03, 7.28]]}, {"site": "O1", "mean": -2.56, "tensor": [[-1.92, -0.02, -0.61], [-0.07, -1.68, 0.25], [-0.59, 0.25, -4.09]]}, {"site": "O2", "mean": -2.54, "tensor": [[-3.32, 1.15, 0.3], [1.12, -2.55, -0.24], [0.36, -0.19, -1.76]]}, {"site": "O3", "mean": -2.57, "tensor": [[-2.47, -1.14, 0.32], [-1.18, -3.44, 0.47], [0.36, 0.47, -1.79]]}]}, "ground_state": {"method": "r²SCAN", "program": "dft", "energy_above_hull_meV_per_atom": 0, "magnetic_order": "none"}, "notes_on_the_results": {"notes": ["The field's k-mesh was a little too coarse. So HSE06's response is corrected by two thirds of the change that r²SCAN shows from that mesh to a converged one, since HSE06's electronic permittivity changed by about that share in our tests. Uncorrected, the mean electronic permittivity is 4.02."]}, "run_times": {"this_property": ["HSE06 single point (20 atoms, 18 k-points): 17 s on 16 vCPUs (AMD EPYC).", "HSE06 DFPT permittivity and Born charges with their ground state (20 atoms, 18 k-points): 7.0 min on 16 vCPUs (AMD EPYC).", "r²SCAN DFPT permittivity and Born charges with their ground state (20 atoms, 18 k-points): 56 s on 16 vCPUs (AMD EPYC).", "r²SCAN DFPT permittivity and Born charges with their ground state (20 atoms, 60 k-points, 60-point k-mesh for the density and further k-points of its own for the field's response): 25 s on 16 vCPUs (AMD EPYC).", "Together these used 2.3 vCPU-hours."]}}